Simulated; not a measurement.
{"formula": "CsNH2SO3", "space_group": "Pnma", "property": "effective masses", "method": {"name": "r²SCAN without spin–orbit coupling or phonons, as the bare bands' conductivity masses, averaged over each edge's carriers at 300 K", "program": "The DFT code and BoltzTraP2 26.3.1", "known_error": "We have no test on bands as narrow as its holes', whose masses depend strongly on the functional, and whose real carriers often hop as small polarons, while in our tests the electrons' masses of 12 semiconductors were 8% off HSE06's."}, "notes": ["A carrier's mass is the harmonic mean over directions.", "The distance to the next band is the least at one k-point, among the states within 0.1 eV of the edge.", "A density-of-states mass gives the effective density of states at 300 K, and can lie under the conductivity mass where a band isn't parabolic.", "Values are capped at 50 mₑ. A heavier mass is only rough, and the interpolation's noise can make it far too light.", "Coordinates of k are in the reciprocal axes of the conventional cell.", "The remaining notes are on the crystal's structure and ground state.", "A real form can lie above another if it is made at high pressure or temperature. DFT can also misrank two forms, as r²SCAN puts rutile above anatase, and hcp Co above bcc.", "The gap in r²SCAN is typically 20 to 30% too narrow, by our tests."], "caution": "The crystal's structure or ground state is in some doubt; see the notes after the results.", "structure": {"cell": {"a": 8.625, "b": 6.577, "c": 8.49}, "sites": [["Cs", "4c", 0.1231, 0.25, 0.0803], ["N", "4c", 0.5029, 0.25, 1.0007], ["H", "8d", 0.0073, 0.1249, 0.4286], ["S", "4c", 0.1441, 0.25, 0.6334], ["O", "4c", 0.2943, 0.25, 0.5538], ["O", "8d", 0.1169, 0.0636, 0.7233]], "relaxed_in": "r²SCAN", "starting_structure": "a calculated one from the Materials Project"}, "values": {"electron_mass_mₑ": 0.53, "electron_masses_by_direction_mₑ": {"along c": 0.49, "along b": 0.51, "along a": 0.59}, "electron_density_of_states_mass_mₑ": 0.52, "effective_density_of_conduction_states_at_300_K_per_cm3": 9.4e+18, "conduction_bottom_at": "Γ", "distance_to_the_next_conduction_band_eV": 1.2, "hole_mass_mₑ": 39, "hole_masses_by_direction_mₑ": {"along a": 31, "along b": 36, "along c": "over 50"}, "hole_density_of_states_mass_mₑ": 29, "effective_density_of_valence_states_at_300_K_per_cm3": 3.8e+21, "valence_top_at": "near k = (0, 0.33, 0)", "distance_to_the_next_valence_band_eV": 0.0}, "ground_state": {"method": "r²SCAN", "program": "dft", "energy_above_hull_meV_per_atom": 86, "magnetic_order": "none"}, "notes_on_the_results": {"notes": ["Holes, whose edge lies at a point near k = (0, 0.33, 0): 30.6 mₑ along a, 36.0 along b and 61 along c, with a harmonic mean of 39.1. Their density-of-states mass, with all bands and valleys, is 28.6 mₑ. At the edge's own wavevector, the next band lies 0.02 eV lower. Among the states within 0.1 eV of the edge, that vertical distance falls to zero.", "The remaining notes are on the crystal's structure and ground state.", "Another structure of this formula, a measured one (COD 8101552) in space group P2_1/c, lies 26 meV per atom below the crystal."]}, "run_times": {"this_property": ["r²SCAN single point with band energies, 5 runs (32 atoms, 24 k-points): from 11 s (bands at 30 k-points) to 37 s (bands at 320 k-points) on 16 vCPUs, summing to 1.9 min.", "r²SCAN single point with band energies (32 atoms, 24 k-points, bands at 1 k-point): 13 s on 4 vCPUs (AMD EPYC).", "BoltzTraP2, band interpolation and Boltzmann transport (32 atoms, 9 bands, 208 irreducible k-points): 4 s on 4 vCPUs (AMD EPYC).", "Together these used 32 vCPU-minutes."]}}